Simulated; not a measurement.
{"formula": "La4GaSbO", "space_group": "Cmcm", "property": "Bader charges", "method": {"name": "r²SCAN+rVV10, with Bader's analysis of the density", "program": "our DFT code", "known_error": "In our tests on over 100 crystals, our DFT code's and VASP's mean charges of an element differed by 0.01 e in the median, and by about 0.3 e at most, in perchlorates, where our DFT code's match a calculation with all the electrons."}, "notes": ["Sites are numbered by element in the order of the structure's list, and are given only where an element's atoms differ by 0.05 e or more.", "A Bader charge is not an oxidation state: in a salt it's usually smaller, and in an alloy it also counts how the atoms share the space.", "Our own script averages the atoms' charges, and gives any maximum of the density on a bond between two like atoms of a non-metal or metalloid to those atoms.", "Electrons between the atoms, as in an electride, count as an atom's unless the density has a maximum there.", "The values leave out spin–orbit coupling.", "The remaining notes are on the crystal's structure and ground state.", "r²SCAN+rVV10 can give a metal moments that are too large, or that the real one lacks, and can choose the wrong order."], "caution": "The crystal's structure or ground state is in some doubt; see the notes after the results.", "values": {"mean_charges_e": {"La": 1.27, "Ga": -1.81, "Sb": -1.85, "O": -1.43}, "charges_of_unlike_sites_e": {"La1": 1.15, "La2": 1.49, "La3": 1.23}, "mean_basin_volumes_Å3": {"La": 26.0, "Ga": 38.1, "Sb": 43.3, "O": 12.7}}, "structure": {"cell": {"a": 6.701, "b": 17.756, "c": 6.661}, "sites": [["La", "4c", 0, 0.0589, 0.25], ["La", "4c", 0, 0.4242, 0.25], ["La", "8d", 0.25, 0.25, 0], ["Ga", "4c", 0, 0.8819, 0.25], ["Sb", "4c", 0, 0.6125, 0.25], ["O", "4c", 0, 0.2915, 0.25]], "relaxed_in": "r²SCAN+rVV10", "starting_structure": "a calculated one from the Alexandria database"}, "ground_state": {"method": "r²SCAN+rVV10", "program": "our DFT code", "energy_above_hull_meV_per_atom": 65, "magnetic_order": "ferromagnetic", "kind_of_order_is_decided_in_this_method": false}, "notes_on_the_results": {"notes": ["The remaining notes are on the crystal's structure and ground state.", "The crystal's relaxation moved far from the starting structure.", "The magnetic order is undecided, since the lowest states are too close to rank with confidence."]}, "run_times": {"this_property": ["Our DFT code, r²SCAN+rVV10 single point with Bader charges (14 atoms, 240 k-points, spin-polarised): 1.9 min on 16 vCPUs (AMD EPYC)."]}}